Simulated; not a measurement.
{"step": "H in the O vacancy → the vacancy + H on a nearby anion, in a cell of charge +1", "site": "a vacancy of O", "place": "0.1 Å into the bixbyite In₂O₃ from interface 2, bixbyite In₂O₃(001) over amorphous Al₂O₃", "stack": "amorphous Al₂O₃ on bixbyite In₂O₃(001)", "series": ["the reactions of one O vacancy (at O220, a vacancy of O) in a stack of amorphous Al₂O₃ on bixbyite In₂O₃(001), by the reagent", "the step H in the O vacancy → the vacancy + H on a nearby anion, in a cell of charge +1, at the O vacancy of bixbyite In₂O₃ in a stack of amorphous Al₂O₃ on bixbyite In₂O₃(001), by its depth at interface 2, bixbyite In₂O₃(001) over amorphous Al₂O₃"], "model": "The clean cell has 230 atoms and is 10.2 × 10.2 Å in the plane. It repeats 15 Å of bixbyite In₂O₃ and 12 Å of amorphous Al₂O₃, with no vacuum. The periodic stack has 15 Å of bixbyite In₂O₃(001), at its own lattice, and 12 Å of amorphous Al₂O₃, with two abrupt interfaces and no hydrogen. The glass was melted and quenched between the crystal's faces, with springs to keep the crystal whole, on the learned potential NEP89, and then annealed on the learned potential PET-MAD, while a restraint kept the layers from polarising along the normal. This one was chosen from 8 that r²SCAN relaxed, by their energies, gaps, built-in fields and odd coordinations. r²SCAN aged it by keeping whichever of 140 local disturbances lowered it, and relaxed its atoms and its period. It is one model of many possible local structures. The disorder of so small a cell leaves a built-in field of about 0.5 V/nm in the film, in HSE06, which shifts its levels with depth.", "method": "Plane-wave PAW DFT in our DFT code, with waves that fade out about a cutoff of 510 eV and end at 561, the one k-point (¼, ¼, ¼) and 0.01 eV of Gaussian smearing. A model of springs sketched routes for this step, with its possible partners and the sides from which they meet. A learned potential followed those, and proposed 4 routes. The meta-GGA r²SCAN took a single point at each one's top, and relaxed the ends of the lowest 3, with all atoms free in a fixed lattice. It ran a climbing-image nudged elastic band of five inner images on 1 of them. The screened hybrid HSE06 then relaxed that route's ends and band again. The values in the double range-separated hybrid HISS are single points on HSE06's structures. A charge's periodic images are removed by this study's own solution of Komsa and Pasquarello's model for layered dielectrics. A band edge is the bulk's in the same functional, lined up by the potential in its layer. Every functional's start, top and end were solved with a search for lower electronic states. This is one step at one site of one model, and another mechanism can be lower. The energies have no vibrations, tunnelling or temperature.", "known_errors": "Against 10 measured activation energies of H₂'s reaction with dangling bonds and of the H's loss, with zero-point terms, HSE06 was 0.35 eV off on average (16% of their size). That missed our marks, but beat predicting no change between like cases. The others' mean misses were: HISS 0.36 eV (17%), r²SCAN 0.39 eV (18%). At the Si and Ge of a channel, its barriers counted from H₂ in the gas were on average 0.33 eV too low (21%), and its energies to free an H atom 0.48 eV too high (18%). Some of the measured barriers count from H₂ dissolved in the oxide, which could move that first error by 0.1 eV (6%) either way. Those are all in Si, SiGe, SiC or SiO₂, and no other material's, passivant's or step's energy was checked. In 162 cases drawn at random, a wider search from another seed found a top over 0.1 eV lower in r²SCAN for 11, by up to 1.05 eV (65% of its barrier). In 124 cases, VASP's r²SCAN barrier on the same structures differed by 0.01 eV on average (0.9%).", "notes": ["In HSE06 and r²SCAN an atom over 5 Å away moves by over 0.4 Å between the ends, so the energies may include a change in the stack itself."], "conventions": "The reaction energy is the end's less the start's. Each is this route's own local minimum, with the reactants or the products side by side, and their lowest form can lie well under it. Atoms keep their numbers in the clean stack, but for added ones and the site's own H, which follow those, and z runs across the layers. Each near atom is given in one periodic image, so a bond may cross the cell's edge. An IAO charge is an atom's charge in our DFT code's intrinsic atomic orbitals. This thin cell's gap is wider than the bulk's, so it can hold a carrier on atoms that it would leave in a thick layer.", "bonds_in_HSE06": {"broken": ["In1–H231", "In3–O89", "In3–H231", "In7–O167", "In8–O207", "Al128–O204", "Al133–O196", "Al149–O212"], "formed": ["In1–In3", "Al133–O230", "Al139–O204", "Al152–O173", "O212–H231"]}, "barrier_eV": {"HSE06": 1.47, "HISS": 1.67, "r²SCAN": 1.48}, "reverse_barrier_eV": {"HSE06": 1.98, "HISS": 2.13, "r²SCAN": 1.91}, "reaction_energy_eV": {"HSE06": -0.51, "HISS": -0.46, "r²SCAN": -0.43}, "agreement_of_the_functionals": {"spread_of_the_barrier": "0.20 eV, or 14% of HSE06's barrier", "all_give_the_reaction_energy_one_sign": true}, "paths": {"HSE06": {"distance_along_it_angstrom": [0.0, 1.16, 2.32, 3.46, 4.79, 5.93, 7.25], "uncorrected_energy_eV": [0.0, 0.18, 0.78, 1.48, 0.03, -0.31, -0.5], "lengths_angstrom": {"In1–In3": [3.65, 3.66, 3.94, 3.92, 3.15, 2.93, 2.87], "In1–H231": [1.95, 2.04, 3.17, 4.16, 4.44, 4.59, 4.26], "In3–O89": [2.21, 2.2, 2.15, 2.21, 2.57, 2.96, 2.96], "In3–H231": [1.92, 1.91, 1.75, 1.87, 2.88, 3.23, 2.96], "In7–O167": [2.46, 2.68, 2.73, 2.78, 2.88, 2.95, 3.02], "In8–O207": [2.38, 2.37, 2.33, 2.36, 2.56, 2.67, 2.76], "Al128–O204": [2.01, 1.94, 1.91, 1.97, 2.02, 2.26, 2.91], "Al133–O196": [2.2, 2.08, 2.04, 2.12, 2.17, 2.61, 2.99], "Al133–O230": [2.87, 2.98, 3.01, 2.95, 2.94, 2.57, 2.09], "Al139–O204": [2.45, 2.51, 2.52, 2.46, 2.37, 2.12, 1.93], "Al149–O212": [2.03, 2.74, 3.05, 2.95, 3.09, 2.98, 3.01], "Al152–O173": [3.23, 3.17, 3.19, 3.1, 2.88, 2.66, 2.01], "Al152–H231": [3.14, 3.01, 2.43, 2.28, 2.17, 2.17, 2.2], "O212–H231": [3.29, 3.32, 2.63, 1.5, 0.97, 1.0, 0.99]}}, "r²SCAN": {"distance_along_it_angstrom": [0.0, 1.1, 2.3, 3.44, 4.57, 5.76, 7.01], "uncorrected_energy_eV": [0.0, 0.16, 0.79, 1.49, 0.29, -0.19, -0.41], "lengths_angstrom": {"In1–In3": [3.64, 3.66, 3.9, 3.85, 3.2, 2.99, 2.95], "In1–H231": [1.95, 2.0, 3.08, 4.09, 4.36, 4.51, 4.21], "In3–O89": [2.21, 2.21, 2.16, 2.22, 2.46, 2.67, 2.65], "In3–H231": [1.92, 1.91, 1.76, 1.87, 2.73, 3.22, 2.97], "In7–O167": [2.45, 2.62, 2.69, 2.72, 2.81, 2.85, 2.9], "In8–O207": [2.37, 2.36, 2.33, 2.36, 2.51, 2.61, 2.71], "Al128–O204": [2.04, 1.96, 1.91, 1.98, 2.03, 2.33, 2.93], "Al133–O196": [2.25, 2.09, 2.04, 2.12, 2.18, 2.57, 3.0], "Al133–O230": [2.83, 2.98, 3.01, 2.96, 2.93, 2.62, 2.09], "Al139–O204": [2.41, 2.5, 2.51, 2.44, 2.36, 2.1, 1.93], "Al149–O212": [2.05, 2.69, 3.04, 2.95, 3.09, 3.01, 3.03], "Al152–O173": [3.21, 3.16, 3.17, 3.09, 2.88, 2.5, 2.01], "Al152–H231": [3.11, 3.06, 2.41, 2.25, 2.17, 2.18, 2.21], "O212–H231": [3.24, 3.34, 2.67, 1.51, 0.97, 1.0, 0.99]}}}, "hydrogen's_vibrations_in_r²SCAN": {"moving_atoms_with_all_others_held": ["H231"], "harmonic_modes_per_cm": {"start": [636, 778, 1423], "top": ["655i", 887, 1037], "end": [897, 1293, 3008]}, "zero_point_energy_to_add_eV": {"barrier": {"H": -0.057, "D": -0.04}, "reverse_barrier": {"H": -0.203, "D": -0.144}, "reaction_energy": {"H": 0.146, "D": 0.104}}}, "rates": {"about": "Estimates as (kT/h) exp(−barrier/kT), with any zero-point term above, and with no entropy or tunnelling. They are for atoms that already lie as at that end, so the supply of a reactant isn't in them. A barrier under 0.15 eV has none, nor has a path with no top between its ends, or an end that is held or that lies over a dip. The isotope ratio is from the harmonic partition functions of the modes above. An error of 0.1 eV is a factor of 18 at 125 °C, and of 6 at 400 °C.", "forward at 125 °C": {"log10_per_second": {"HSE06": -5.0, "HISS": -7.5, "r²SCAN": -5.1}, "spread_in_decades": 2.5, "rate_over_that_with_D_for_every_moving_H": 1.8}, "forward at 400 °C": {"log10_per_second": {"HSE06": 2.6, "HISS": 1.1, "r²SCAN": 2.5}, "spread_in_decades": 1.5, "rate_over_that_with_D_for_every_moving_H": 1.6}, "reverse at 125 °C": {"log10_per_second": {"HSE06": -9.6, "HISS": -11.5, "r²SCAN": -8.7}, "spread_in_decades": 2.8, "rate_over_that_with_D_for_every_moving_H": 5.5}, "reverse at 400 °C": {"log10_per_second": {"HSE06": -0.2, "HISS": -1.3, "r²SCAN": 0.4}, "spread_in_decades": 1.7, "rate_over_that_with_D_for_every_moving_H": 2.7}}, "electrons_in_HSE06": {"gap of bixbyite In₂O₃, eV": 2.6, "start": {"iao_charges": {"H231": -0.22, "Al152": 1.36, "In3": 1.16, "In1": 1.16, "O212": -0.89}}, "top": {"iao_charges": {"H231": 0.09, "Al152": 1.35, "In3": 0.8, "In1": 1.23, "O212": -0.87}, "localised orbitals over the valence edge of bixbyite In₂O₃": [{"eV": 1.43, "spin": "both", "filling": 1.0, "largest_shares": {"H231": 0.22, "O212": 0.21, "In3": 0.17, "O107": 0.1}}, {"eV": 4.59, "spin": "both", "filling": 0.0, "largest_shares": {"In1": 0.15, "In3": 0.06, "O94": 0.04, "O90": 0.04}}]}, "end": {"iao_charges": {"H231": 0.37, "Al152": 1.3, "In3": 0.85, "In1": 0.93, "O212": -0.78}, "localised orbitals over the valence edge of bixbyite In₂O₃": [{"eV": 1.25, "spin": "both", "filling": 1.0, "largest_shares": {"In3": 0.26, "In1": 0.18, "O94": 0.09, "O107": 0.08}}, {"eV": 4.75, "spin": "both", "filling": 0.0, "largest_shares": {"In3": 0.1, "In1": 0.09, "O192": 0.04, "O173": 0.03}}]}}, "ends_in_HSE06": {"start": [{"atom": "H231", "bonds_angstrom": {"In3": 1.923, "In1": 1.945}, "bond_angles_degrees": [141.4]}, {"atom": "Al152", "bonds_angstrom": {"O212": 1.747, "O168": 1.767, "O211": 1.815, "O214": 1.844}, "bond_angles_degrees": [86.8, 87.6, 108.9, 110.4, 129.8, 134.2]}, {"atom": "In3", "bonds_angstrom": {"H231": 1.923, "O107": 2.041, "O95": 2.105, "O192": 2.105, "O89": 2.207}}, {"atom": "In1", "bonds_angstrom": {"H231": 1.945, "O112": 2.126, "O173": 2.14, "O94": 2.173, "O106": 2.206, "O90": 2.235}}, {"atom": "O212", "bonds_angstrom": {"Al152": 1.747, "Al139": 1.82, "Al149": 2.035}, "bond_angles_degrees": [98.5, 124.7, 135.3]}], "end": [{"atom": "H231", "bonds_angstrom": {"O212": 0.988}}, {"atom": "Al152", "bonds_angstrom": {"O211": 1.817, "O212": 1.818, "O168": 1.828, "O214": 1.846, "O173": 2.011}}, {"atom": "In3", "bonds_angstrom": {"O107": 2.097, "O95": 2.158, "O192": 2.322, "In1": 2.869}, "bond_angles_degrees": [80.5, 98.7, 99.3, 106.4, 118.3, 140.6]}, {"atom": "In1", "bonds_angstrom": {"O112": 2.174, "O94": 2.193, "O106": 2.232, "O90": 2.285, "O173": 2.443, "In3": 2.869}}, {"atom": "O212", "bonds_angstrom": {"H231": 0.988, "Al152": 1.818, "Al139": 2.104}, "bond_angles_degrees": [99.3, 102.9, 136.1]}]}, "near_atoms_in_HSE06_angstrom": {"start": {"H231": [1.85, -0.59, 1.02], "O212": [-0.66, -0.12, -1.07], "In3": [0.71, 0.8, 1.7], "Al152": [-0.06, -1.76, -1.19], "O187": [1.48, 0.87, -2.03], "Al149": [0.15, 1.73, -1.32], "Al139": [-2.42, 0.34, -1.07], "O167": [-1.52, 2.19, -0.76], "O109": [-2.76, -0.06, 0.63], "O107": [-0.5, -0.56, 2.61], "O192": [1.35, 2.03, 0.12], "O211": [-0.69, -2.72, 0.21], "O168": [1.53, -1.78, -1.95], "In5": [-2.01, -1.74, 1.67], "Al137": [2.86, 1.38, -1.03], "O89": [-0.68, 2.15, 2.76], "Al131": [2.27, -0.31, -3.09], "O95": [2.12, 1.77, 2.93], "O214": [-0.48, -3.2, -2.27], "O175": [-3.12, -1.38, -1.6], "In7": [-2.08, 3.11, 1.46], "O173": [2.22, -3.41, 0.39], "In1": [3.16, -1.91, 1.59], "O204": [-2.23, 0.14, -3.5], "O90": [1.76, -2.87, 3.05], "Al144": [1.26, -3.26, -2.87], "O94": [4.05, -0.43, 2.91], "O112": [4.82, -1.32, 0.41], "O207": [-3.71, 3.57, 0.13], "Al128": [-3.0, 1.66, -4.56], "O196": [-2.76, 0.34, -5.93], "In8": [-4.55, -4.88, 1.56], "Al133": [-1.29, 1.72, -6.8], "O230": [1.56, 2.1, -6.74]}, "top, those over 0.1 Å from the start": {"H231": [0.0, 0.0, 0.0], "O212": [-0.84, -0.49, -1.13], "In3": [0.55, 0.83, 1.58], "Al152": [0.01, -1.96, -1.17], "O187": [1.43, 0.92, -1.91], "Al149": [0.35, 2.2, -1.36], "O167": [-1.38, 2.12, -0.9], "O107": [-0.58, -0.59, 2.74], "O192": [1.54, 2.49, -0.01], "O211": [-0.67, -2.87, 0.23], "O168": [1.61, -1.74, -1.86], "Al137": [2.92, 1.47, -1.06], "O95": [2.02, 1.72, 2.85], "O214": [-0.27, -3.27, -2.33], "O175": [-3.49, -1.11, -1.73], "In7": [-2.14, 3.11, 1.58], "In1": [3.22, -2.05, 1.66], "Al144": [1.5, -3.13, -2.97], "O94": [3.95, -0.47, 2.87], "O207": [-3.62, 3.6, 0.14]}, "end, those over 0.1 Å from the start": {"H231": [0.27, -0.18, -1.26], "O212": [-0.37, -0.7, -0.71], "In3": [1.08, 0.36, 1.54], "Al152": [0.4, -2.35, -0.84], "O187": [1.36, 0.81, -1.93], "Al149": [0.35, 2.16, -1.35], "Al139": [-2.22, 0.15, -1.22], "O167": [-1.35, 1.91, -1.05], "O109": [-2.66, -0.01, 0.56], "O192": [1.45, 2.15, 0.11], "O211": [-0.82, -3.06, 0.3], "O168": [1.68, -1.87, -2.06], "In5": [-1.94, -1.7, 1.6], "O89": [-0.83, 2.14, 2.93], "O214": [-0.25, -3.46, -2.17], "O175": [-3.07, -1.57, -1.45], "In7": [-2.21, 3.01, 1.63], "O173": [1.86, -3.34, 0.12], "In1": [3.01, -1.76, 1.59], "O204": [-1.81, -0.2, -3.08], "O90": [1.65, -2.94, 3.01], "Al144": [1.34, -3.33, -2.97], "O207": [-3.64, 3.36, 0.05], "Al128": [-3.08, 1.8, -4.77], "O196": [-2.81, 0.18, -5.52], "In8": [-4.69, -4.82, 1.67], "Al133": [-0.79, 1.91, -6.9], "O230": [1.29, 1.98, -6.96]}}, "run_times": ["r²SCAN relaxation in our DFT code (230 atoms): 73 s on 16 vCPUs (AMD EPYC).", "r²SCAN single point with a search for lower states in our DFT code, 4 runs (230 atoms): 94 to 201 s each on 16 vCPUs (AMD EPYC, Intel Xeon).", "sketches of the reaction's routes from a model of springs: 6 s on 2 vCPUs (AMD EPYC).", "searches for saddles and their ends with a learned potential, and not DFT (230 atoms): 43 s on one shared H100.", "r²SCAN single point in our DFT code, 4 runs (230 atoms): 39 to 67 s each on 16 vCPUs (AMD EPYC, Intel Xeon).", "r²SCAN relaxation of a reaction's end in our DFT code, 6 runs (230 atoms): 71 to 149 s each on 16 vCPUs (AMD EPYC, Intel Xeon).", "r²SCAN elastic band in our DFT code (230 atoms): 638 s on 16 vCPUs (AMD EPYC).", "HSE06 relaxation in our DFT code (230 atoms): 186 s on 16 vCPUs (AMD EPYC).", "HSE06 single point with a search for lower states in our DFT code (230 atoms): 371 s on 32 vCPUs (AMD EPYC).", "HSE06 relaxation of a reaction's end in our DFT code, 2 runs (230 atoms): 13 to 16 s each on one H200.", "HSE06 elastic band in our DFT code (230 atoms): 86 s on one H200.", "HSE06 single point with a search for lower states in our DFT code, 3 runs (230 atoms): 27 to 33 s each on one H200.", "HISS single point with a search for lower states in our DFT code, 3 runs (230 atoms): 41 to 50 s each on one H200.", "HISS single point with a search for lower states in our DFT code (230 atoms): 462 s on 32 vCPUs (AMD EPYC).", "r²SCAN displacements of hydrogen in our DFT code, 3 runs (230 atoms): 151 to 197 s each on 16 vCPUs (Intel Xeon)."]}